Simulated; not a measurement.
{"title": "H(g) + Cl* → HCl(g), at a surface Si atom on Cl-covered Si(001)-2×1, strained by +3.0% in its plane", "sort": "abstraction by a radical", "process": "epitaxy on Si from the vapour, or its doping, pretreatment or contamination", "equation": "H(g) + Cl* → HCl(g)", "surface": "Cl-covered Si(001)-2×1, strained by +3.0% in its plane: rows of dimers, eight to a cell. Each dangling bond bears Cl. The site is a surface Si atom. In the equation, * marks a group on the surface.", "molecules": ["atomic hydrogen"], "series": [{"series": "abstraction by a radical, as the strain changes (reaction: H(g) + Cl* → HCl(g); crystal: Si; face: (001)-2×1; cover of the other sites: Cl; at a surface Si atom)", "what_changes": "the strain", "here": "strained by +3.0% in its plane"}], "method": {"slab": "The slab has 7 atomic layers, and was built, before its strain, at the bulk's r²SCAN+rVV10 lattice constants. Its lowest two layers are held, as is the underside's ending of H. The top's reconstruction and cover were chosen, and weren't tested against others. For this record DFT relaxed all but the 64 held atoms of the slab's 160 (Si₁₁₂H₃₂Cl₁₆), in a periodic cell of 15.84 by 15.84 Å at 90° (2.51 nm²) that is 25 Å high.", "dft": "Plane-wave PAW DFT in our DFT code, with a cutoff of 510 eV (around which the plane waves fade out), the single k-point (0.25, 0.25), Gaussian smearing of 0.02 eV and a dipole correction. Each gas is one molecule in a box, at the same cutoff. Structures were converged on r²SCAN+rVV10's own forces, to 0.03 eV/Å unless a doubt says otherwise, by our optimiser, in which a learned potential only chooses the next point. Each energy is then a single point with a search for lower electronic states, magnetic ones included. The values in HSE06-D3(BJ), rev-vdW-DF2 and RPBE are such single points on r²SCAN+rVV10's structures, and not those methods' own minima or saddles. RPBE has no dispersion term, so can put a state that dispersion binds, as it does a large adsorbed molecule, far too high.", "search": "Paths were searched with the potential PET-MAD (PET-MAD-S 1.6, learned from r²SCAN without spin), with D3(BJ) added. From 1 choice of reacting atoms it relaxed 80 poses with the bonds half made, tried to climb from 16 of them to saddles, and drove the bonds from 10 other starts, and found 10 paths, repeats included. One of the lowest paths was then tried in DFT. Each saddle has a negative curvature in DFT, and was followed down on both sides. A lower path, or another reaction altogether, may exist. Any barrier between the gas and the path's start wasn't searched for in DFT.", "clusters": "A value “on a cluster” is the slab's in HSE06-D3(BJ), plus the named method's less HSE06-D3(BJ)'s on H10ClSi4, which is cut from each structure around the reacting atoms, with H on its 9 cut bonds. A gas is its own cluster. Those runs are our DFT code's, all-electron and scalar-relativistic, with the functionals in x2c-TZVPPall with added diffuse functions, and with no counterpoise correction. CCSD(T) is on restricted Hartree–Fock orbitals, with a frozen core and frozen natural orbitals, in x2c-TZVPPall, and MP2 adds the step to x2c-QZVPPall with diffuse functions, without extrapolating. Whatever the cluster leaves out, such as most of a molecule's binding by dispersion, stays the hybrid's. As a test of the cut, the change from r²SCAN+rVV10 to HSE06-D3(BJ) in the barrier differs by 0.02 eV between cluster and slab, or 9% of that value.", "zero_point_terms": "They are harmonic, from the vibrations of 6 atoms at and around the reacting bonds, with all the others held. Each is for r²SCAN+rVV10's own states, and needn't suit a method whose value is between others.", "warnings": "The optimiser's points go through the program's interface for dynamics, which can warn of a trajectory's energy whenever the search jumps to an unrelated structure. A real change of electronic state at a given structure shows against its single point, and is then listed as a doubt."}, "known_errors": ["This sort of step missed our check against measurements. Against 3 measured activation energies for an H atom to take hydrogen from silicon or diamond, with zero-point terms added and the lowest of our mechanisms for each, r²SCAN+rVV10 was off by 0.15 eV on average (131% of their mean size), and too low in each. Most of that error is diamond's, as silicon has almost no barrier.", "In 94 random steps of this kind, a second search with two to four times the tries found a path more than 0.1 eV lower, or one with no barrier, in 6, where barriers averaged 1.0 eV. Six slower ones hadn't ended, and neither search can find a mechanism that wasn't among its routes.", "On our structures, mostly of non-metals, VASP's single points repeated 133 of r²SCAN+rVV10's barriers to 0.008 eV on average (1% of their mean size), and 159 reaction energies to 0.012 eV (1%). A finer k-mesh moved such values by under 0.01 eV on average (under 1%), and by 0.17 eV at most.", "Energies are electronic ones, extrapolated to no smearing, with no zero-point, thermal or entropy terms and no spin–orbit coupling. They hold for this slab and coverage, and the slab's size wasn't varied for this case."], "reacting_bonds": {"site_and_mechanism": "the radical bonds to the Cl atom", "bonds_to_form": ["H161–Cl159"], "bonds_to_break": ["Si11–Cl159"]}, "outcome": "One saddle was found on the path.", "values": [{"quantity": "barrier", "definition": "The energy of the saddle less that of intermediate 1.", "eV": {"r²SCAN+rVV10": 0.25, "CCSD(T) on a cluster": 0.51, "HSE06-D3(BJ)": 0.36, "rev-vdW-DF2": 0.15, "RPBE": 0.17, "ωB97M-V on a cluster": 0.51}, "agreement": "The slab's 3 methods with dispersion span 0.21 eV, or 84% of r²SCAN+rVV10's value.", "zero_point_term_to_add_eV": {"r²SCAN+rVV10": -0.01}}, {"quantity": "saddle's energy from the gas", "definition": "The energy of the saddle less that of the reactants apart. It's negative where the saddle lies below the gas's level.", "eV": {"r²SCAN+rVV10": 0.18, "CCSD(T) on a cluster": 0.5, "HSE06-D3(BJ)": 0.34, "rev-vdW-DF2": 0.07, "RPBE": 0.25, "ωB97M-V on a cluster": 0.52}, "agreement": "The slab's 3 methods with dispersion agree on the sign, and span 0.27 eV, or 150% of r²SCAN+rVV10's value. RPBE, without dispersion, has the same sign as r²SCAN+rVV10.", "zero_point_term_to_add_eV": {"r²SCAN+rVV10": 0.02}}, {"quantity": "reverse barrier", "definition": "The energy of the saddle less that of the path's end.", "eV": {"r²SCAN+rVV10": 0.77, "CCSD(T) on a cluster": 1.08, "HSE06-D3(BJ)": 0.93, "rev-vdW-DF2": 0.8, "RPBE": 0.9, "ωB97M-V on a cluster": 1.06}, "agreement": "The slab's 3 methods with dispersion span 0.16 eV, or 21% of r²SCAN+rVV10's value.", "zero_point_term_to_add_eV": {"r²SCAN+rVV10": -0.15}}, {"quantity": "largest rise", "definition": "Each method's own largest rise from one state to a later one, between the reactants and the products, among the states that it calculated. In r²SCAN+rVV10 it's from intermediate 1 to the saddle.", "eV": {"r²SCAN+rVV10": 0.25, "CCSD(T) on a cluster": 0.51, "HSE06-D3(BJ)": 0.36, "rev-vdW-DF2": 0.23, "RPBE": 0.25, "ωB97M-V on a cluster": 0.52}, "agreement": "The slab's 3 methods with dispersion span 0.13 eV, or 52% of r²SCAN+rVV10's value.", "zero_point_term_to_add_eV": {"r²SCAN+rVV10": -0.01}}, {"quantity": "adsorption energy", "definition": "The energy of intermediate 1 less that of the reactants apart. It's negative where the gas binds, before it reacts. Only places near the reacting sites were searched.", "eV": {"r²SCAN+rVV10": -0.07, "CCSD(T) on a cluster": -0.01, "HSE06-D3(BJ)": -0.02, "rev-vdW-DF2": -0.07, "RPBE": 0.07, "ωB97M-V on a cluster": 0.01}, "agreement": "The slab's 3 methods with dispersion agree on the sign, and span 0.05 eV. RPBE, without dispersion, has the opposite sign to r²SCAN+rVV10.", "zero_point_term_to_add_eV": {"r²SCAN+rVV10": 0.03}}, {"quantity": "reaction energy", "definition": "The energy of the products apart less that of the reactants apart. It's negative where the step releases energy. The surface after was relaxed from this path's end, and may not be in its lowest form.", "eV": {"r²SCAN+rVV10": -0.38, "CCSD(T) on a cluster": -0.38, "HSE06-D3(BJ)": -0.34, "rev-vdW-DF2": -0.5, "RPBE": -0.7, "ωB97M-V on a cluster": -0.3}, "agreement": "The slab's 3 methods with dispersion agree on the sign, and span 0.16 eV, or 42% of r²SCAN+rVV10's value. RPBE, without dispersion, has the same sign as r²SCAN+rVV10.", "zero_point_term_to_add_eV": {"r²SCAN+rVV10": 0.14}}, {"quantity": "reaction energy before anything leaves", "definition": "The energy of the path's end less that of the reactants apart.", "eV": {"r²SCAN+rVV10": -0.59, "CCSD(T) on a cluster": -0.59, "HSE06-D3(BJ)": -0.6, "rev-vdW-DF2": -0.73, "RPBE": -0.66, "ωB97M-V on a cluster": -0.54}, "agreement": "The slab's 3 methods with dispersion agree on the sign, and span 0.14 eV, or 24% of r²SCAN+rVV10's value. RPBE, without dispersion, has the same sign as r²SCAN+rVV10.", "zero_point_term_to_add_eV": {"r²SCAN+rVV10": 0.17}}, {"quantity": "desorption energy of what leaves", "definition": "The energy of the products apart less that of the path's end. It includes the surface's relaxation afterwards, and no barrier to it was searched for.", "eV": {"r²SCAN+rVV10": 0.21, "CCSD(T) on a cluster": 0.2, "HSE06-D3(BJ)": 0.26, "rev-vdW-DF2": 0.23, "RPBE": -0.04, "ωB97M-V on a cluster": 0.24}, "agreement": "The slab's 3 methods with dispersion agree on the sign, and span 0.05 eV, or 24% of r²SCAN+rVV10's value. RPBE, without dispersion, has the opposite sign to r²SCAN+rVV10.", "zero_point_term_to_add_eV": {"r²SCAN+rVV10": -0.03}}], "rate_constants": {"about": "log₁₀ of rates in s⁻¹ over one saddle at one site, by harmonic transition-state theory. Each takes its method's energies, and r²SCAN+rVV10's quantum vibrations of the atoms that the zero-point terms cover, with those under 50 cm⁻¹ raised to that. The spread is that of the methods with dispersion. It isn't the whole error, since tunnelling, other paths, anharmonic motion and the other atoms' entropy are left out. None is given where a barrier is too low for the theory, or from a molecule that the method binds by under 3kT. They haven't been checked against measurements, and aren't rates of growth or etching.", "tables": [{"of": "From the gas over the saddle. It's for a free site and an ideal gas at 1 Torr, and holds while adsorbed molecules mostly desorb again. None is given where they would mostly fill the site.", "rates": [{"celsius": 400, "log10_per_second": {"r²SCAN+rVV10": 4.6, "CCSD(T) on a cluster": 2.2, "HSE06-D3(BJ)": 3.4, "rev-vdW-DF2": 5.4, "RPBE": 4.1, "ωB97M-V on a cluster": 2.0}, "spread_in_decades": 3.4}, {"celsius": 600, "log10_per_second": {"r²SCAN+rVV10": 4.9, "CCSD(T) on a cluster": 3.1, "HSE06-D3(BJ)": 4.0, "rev-vdW-DF2": 5.6, "RPBE": 4.5, "ωB97M-V on a cluster": 2.9}, "spread_in_decades": 2.7}, {"celsius": 800, "log10_per_second": {"r²SCAN+rVV10": 5.2, "CCSD(T) on a cluster": 3.7, "HSE06-D3(BJ)": 4.4, "rev-vdW-DF2": null, "RPBE": 4.8, "ωB97M-V on a cluster": 3.5}}, {"celsius": 1000, "log10_per_second": {"r²SCAN+rVV10": 5.3, "CCSD(T) on a cluster": 4.1, "HSE06-D3(BJ)": 4.7, "rev-vdW-DF2": null, "RPBE": 5.1, "ωB97M-V on a cluster": 4.0}}]}, {"of": "Backwards from the path's end over the saddle. The molecule can desorb instead, so this doesn't rank gases by how readily they react.", "rates": [{"celsius": 400, "log10_per_second": {"r²SCAN+rVV10": 7.9, "CCSD(T) on a cluster": null, "HSE06-D3(BJ)": 6.7, "rev-vdW-DF2": 7.7, "RPBE": null, "ωB97M-V on a cluster": 5.7}}]}]}, "notes": ["Where two minima follow each other on the path, the saddle between them wasn't located. They can differ in conformation or in bonding."], "states": {"about": "All of these are r²SCAN+rVV10's, unless a key names another method. An atom's number is its place in the cell, and a bonded neighbour is any atom within about 1.3 times the sum of the covalent radii, which at a saddle can be a mere contact. Energies count from the surface before the step, with any arriving gas far away. An imaginary wavenumber is from DFT's curvature along a direction that the optimiser's model gave, so its size is a lower limit. Stiff vibrations are the harmonic ones above 1300 cm⁻¹, of the atoms around the reacting bonds alone. Bader's charges are left out where their basins were doubtful, and on a slab with covalent bonds between like atoms, where their signs can mislead. Löwdin's are on another scale, and are too positive by the electrons that their orbitals miss, as their mean shows. Atoms' moments are Hirshfeld's. A slab's gap and edges are those of the whole thin slab at its k-points, surface states and underside included, so they aren't the material's own. Those points omit Γ, so they can overstate even the slab's gap, and serve only to compare states. Where a molecule has no bound empty level, its LUMO is a state of its box. The dipole is the whole cell's, and is positive where its positive end is on top.", "in_order": [{"state": "the surface before the step", "is": "a minimum", "lengths_Å": {"Si11–Cl159": 2.06}, "bonded_neighbours_Å": {"Si11": "Cl159 2.06, Si27 2.39, Si23 2.39, Si12 2.44", "Cl159": "Si11 2.06"}, "loewdin_charges_e": {"Si11": 0.37, "Cl159": -0.2, "mean of all atoms": 0.04}, "gap_eV": {"r²SCAN+rVV10": 1.49, "HSE06-D3(BJ)": 1.96}, "band_edges_from_the_vacuum_eV": {"r²SCAN+rVV10": {"highest_filled": -6.39, "lowest_empty": -4.9}, "HSE06-D3(BJ)": {"highest_filled": -6.73, "lowest_empty": -4.77}}, "dipole_e_Å": -1.3}, {"state": "the arriving gas", "is": "an atom of H", "bonded_neighbours_Å": {"H161": "none"}, "loewdin_charges_e": {"H161": 0.0, "mean of all atoms": 0.0}, "moments_muB": {"molecule": 1.0, "H161": 1.0}}, {"state": "the path's start", "is": "a minimum", "energy_eV": -0.04, "lengths_Å": {"H161–Cl159": 3.02, "Si11–Cl159": 2.06}}, {"state": "intermediate 1", "is": "a minimum", "energy_eV": -0.07, "lengths_Å": {"H161–Cl159": 3.1, "Si11–Cl159": 2.06}, "bonded_neighbours_Å": {"Si11": "Cl159 2.06, Si23 2.39, Si27 2.39, Si12 2.44", "Cl159": "Si11 2.06", "H161": "none"}, "loewdin_charges_e": {"Si11": 0.37, "Cl159": -0.19, "H161": -0.01, "mean of all atoms": 0.04}, "moments_muB": {"cell": 1.0, "H161": 0.89}, "gap_eV": {"r²SCAN+rVV10": 1.49, "HSE06-D3(BJ)": 1.96}, "dipole_e_Å": -1.32}, {"state": "the saddle", "is": "a saddle", "energy_eV": 0.18, "lengths_Å": {"H161–Cl159": 1.69, "Si11–Cl159": 2.21}, "angles_deg": {"Si11–Cl159–H161": 172}, "imaginary_wavenumber_per_cm": 698, "bonded_neighbours_Å": {"Si11": "Cl159 2.21, Si23 2.38, Si27 2.38, Si12 2.43", "Cl159": "H161 1.69, Si11 2.21", "H161": "Cl159 1.69"}, "loewdin_charges_e": {"Si11": 0.26, "Cl159": -0.15, "H161": 0.06, "mean of all atoms": 0.04}, "moments_muB": {"cell": 1.0, "H161": 0.53, "Si11": 0.18, "Cl159": 0.15}, "gap_eV": {"r²SCAN+rVV10": 1.21, "HSE06-D3(BJ)": 1.59}, "dipole_e_Å": -1.28}, {"state": "the path's end", "is": "a minimum", "energy_eV": -0.59, "lengths_Å": {"H161–Cl159": 1.29, "Si11–Cl159": 3.38}, "stiff_vibrations_per_cm": [2810], "bonded_neighbours_Å": {"Si11": "Si27 2.36, Si23 2.36, Si12 2.40", "Cl159": "H161 1.29", "H161": "Cl159 1.29"}, "loewdin_charges_e": {"Si11": 0.05, "Cl159": -0.17, "H161": 0.26, "mean of all atoms": 0.04}, "moments_muB": {"cell": 1.0, "Si11": 0.53}, "gap_eV": {"r²SCAN+rVV10": 0.9, "HSE06-D3(BJ)": 1.26}, "dipole_e_Å": -1.27}, {"state": "the surface after the step", "is": "a minimum", "bonded_neighbours_Å": {"Si11": "Si27 2.37, Si23 2.37, Si12 2.41"}, "loewdin_charges_e": {"Si11": 0.05, "mean of all atoms": 0.04}, "moments_muB": {"cell": 1.0, "Si11": 0.6}, "gap_eV": {"r²SCAN+rVV10": 1.11, "HSE06-D3(BJ)": 1.46}, "band_edges_from_the_vacuum_eV": {"r²SCAN+rVV10": {"highest_filled": -6.04, "lowest_empty": -4.93}, "HSE06-D3(BJ)": {"highest_filled": -6.28, "lowest_empty": -4.82}}, "dipole_e_Å": -1.26}, {"state": "the leaving gas", "is": "a molecule of HCl", "lengths_Å": {"H161–Cl159": 1.28}, "stiff_vibrations_per_cm": [2973], "bonded_neighbours_Å": {"Cl159": "H161 1.28", "H161": "Cl159 1.28"}, "loewdin_charges_e": {"Cl159": -0.19, "H161": 0.28, "mean of all atoms": 0.05}, "homo_lumo_gap_eV": {"r²SCAN+rVV10": 7.77, "HSE06-D3(BJ)": 8.29}}]}, "structures": {"about": "Positions in Å of the reacting groups and the atoms that hold them, with the vacuum along +z. The slab is periodic in its plane, so two bonded atoms may be printed a cell apart. The minima and saddles are r²SCAN+rVV10's.", "the path's start": "Si11 8.68 7.92 14.77; Si12 11.12 7.92 14.77; Si23 8.03 5.94 13.60; Si27 8.03 9.90 13.60; Cl159 8.00 7.92 16.72; H161 6.24 7.92 19.17", "the saddle": "Si11 8.68 7.92 14.74; Si12 11.11 7.92 14.77; Si23 8.03 5.94 13.59; Si27 8.03 9.90 13.59; Cl159 7.88 7.91 16.80; H161 7.08 7.82 18.29", "the path's end": "Si11 8.72 7.92 14.69; Si12 11.12 7.92 14.75; Si23 8.03 5.94 13.59; Si27 8.03 9.90 13.59; Cl159 7.56 7.42 17.83; H161 7.69 6.17 17.53"}, "run_times": ["relaxations with the learned potential PET-MAD and D3(BJ) (160 atoms): 25 s on 8 vCPUs (AMD EPYC).", "search for the step's paths with the learned potential PET-MAD and D3(BJ) (161 atoms): 1,115 s on 16 vCPUs (AMD EPYC).", "r²SCAN+rVV10 relaxation in our DFT code, with the learned potential PET-MAD choosing the steps, 2 runs (159 to 160 atoms): 99 to 351 s each on 16 vCPUs (AMD EPYC, Intel Xeon).", "r²SCAN+rVV10 single point in our DFT code, with a search for lower electronic states, 6 runs (159 to 161 atoms): 126 to 687 s each on 16 vCPUs (AMD EPYC, Intel Xeon).", "r²SCAN+rVV10 relaxation of a molecule in our DFT code, with the learned potential PET-MAD choosing the steps, 2 runs (1 to 2 atoms): 35 to 38 s each on 8 vCPUs (AMD EPYC, Intel Xeon).", "r²SCAN+rVV10 single point of a molecule in our DFT code, with a search for lower electronic states, 2 runs (1 to 2 atoms): 34 to 74 s each on 8 vCPUs (AMD EPYC, Intel Xeon).", "r²SCAN+rVV10 search for saddles and their ends in our DFT code, with the learned potential PET-MAD choosing the steps (161 atoms): 3,505 s on 16 vCPUs (AMD EPYC).", "rev-vdW-DF2 single point of a molecule in our DFT code, with a search for lower electronic states, 2 runs (1 to 2 atoms): 10 to 18 s each on 8 vCPUs (AMD EPYC, AMD EPYC 9755).", "RPBE single point of a molecule in our DFT code, with a search for lower electronic states, 2 runs (1 to 2 atoms): 7 to 8 s each on 8 vCPUs (AMD EPYC, AMD EPYC 9755).", "HSE06-D3(BJ) single point of a molecule in our DFT code, with a search for lower electronic states, 2 runs (1 to 2 atoms): 8 to 15 s each on 8 vCPUs (AMD EPYC, AMD EPYC 9755).", "rev-vdW-DF2 single point in our DFT code, with a search for lower electronic states (160 atoms): 75 s on 16 vCPUs (AMD EPYC).", "RPBE single point in our DFT code, with a search for lower electronic states (160 atoms): 163 s on 16 vCPUs (AMD EPYC 9755).", "HSE06-D3(BJ) single point in our DFT code, with a search for lower electronic states (160 atoms): 1,517 s on 16 vCPUs (AMD EPYC 9755).", "rev-vdW-DF2 single points on 4 structures in our DFT code, with a search for lower electronic states (161 atoms): 441 s on 16 vCPUs (AMD EPYC).", "RPBE single points on 4 structures in our DFT code, with a search for lower electronic states (161 atoms): 867 s on 16 vCPUs (AMD EPYC 9755).", "HSE06-D3(BJ) single points on 4 structures in our DFT code, with a search for lower electronic states (161 atoms): 2,776 s on 16 vCPUs (AMD EPYC).", "r²SCAN+rVV10 force constants by finite differences in our DFT code, 5 runs (159 to 161 atoms): 1,324 to 2,704 s each on 16 vCPUs (AMD EPYC 9755, Intel Xeon).", "r²SCAN+rVV10 force constants by finite differences in our DFT code, 2 runs (1 to 2 atoms): 24 to 41 s each on 8 vCPUs (AMD EPYC, AMD EPYC 9755).", "single points of a molecule or a capped cluster in HSE06-D3(BJ), ωB97M-V, r²SCAN+rVV10, in a triple-zeta basis, in our DFT code, 7 runs (1 to 15 atoms): 3 to 54 s each on 8 vCPUs (AMD EPYC, AMD EPYC 9755, Intel Xeon).", "CCSD(T) of a molecule or a capped cluster in a triple-zeta basis, with MP2 in a quadruple-zeta one, in our DFT code, 7 runs (1 to 15 atoms): 2 to 494 s each on 8 vCPUs (AMD EPYC, AMD EPYC 9755, Intel Xeon)."]}